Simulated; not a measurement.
{"formula": "AgIn3P2Te2", "space_group": "P-4m2", "property": "effective masses", "method": {"name": "r²SCAN+rVV10 without spin–orbit coupling or phonons, as the bare bands' conductivity masses, averaged over each edge's carriers at 300 K", "program": "The DFT code and BoltzTraP2 26.3.1"}, "notes": ["A carrier's mass is the harmonic mean over directions.", "The distance to the next band is the least at one k-point, among the states within 0.1 eV of the edge.", "A density-of-states mass gives the effective density of states at 300 K, and can lie under the conductivity mass where a band isn't parabolic.", "Spin–orbit coupling on its heavy atoms can change the masses markedly.", "Spin–orbit coupling splits a degenerate valence top, and can make the holes' density-of-states mass lighter.", "The remaining notes are on the crystal's structure and ground state.", "The ground state's two gaps alone don't show whether spin–orbit coupling has inverted the bands.", "r²SCAN+rVV10 puts Cu's and Ag's filled d levels too high, so such a compound's gap is typically 0.6 to 1.1 eV too narrow, and can close.", "With spin–orbit coupling a gap in r²SCAN+rVV10 is usually too narrow, unless the bands are inverted, so it needn't be nearer the real one than the gap without."], "caution": "Some of these results are doubtful; see the notes after them.", "values": {"electron_mass_mₑ": 0.065, "electron_masses_by_direction_mₑ": {"in the ab plane": 0.058, "along c": 0.082}, "electron_density_of_states_mass_mₑ": 0.058, "effective_density_of_conduction_states_at_300_K_per_cm3": 3.5e+17, "conduction_bottom_at": "Γ", "distance_to_the_next_conduction_band_eV": 0.99, "hole_mass_mₑ": 0.55, "hole_masses_by_direction_mₑ": {"in the ab plane": 0.41, "along c": 1.8}, "hole_density_of_states_mass_mₑ": 2.3, "effective_density_of_valence_states_at_300_K_per_cm3": 8.8e+19, "valence_top_at": "Γ", "distance_to_the_next_valence_band_eV": 0.0}, "structure": {"cell": {"a": 4.299, "c": 12.637}, "sites": [["Ag", "1a", 0, 0, 0], ["In", "1d", 0, 0, 0.5], ["In", "2f", 0.5, 0.5, 0.2754], ["P", "2g", 0, 0.5, 0.3876], ["Te", "2g", 0, 0.5, 0.8642]], "relaxed_in": "r²SCAN+rVV10", "starting_structure": "a calculated one, made by putting other elements into a structure from the Materials Project or the Crystallography Open Database and relaxing it with the learned potential PET-OMat"}, "ground_state": {"method": "r²SCAN+rVV10", "program": "dft", "energy_above_hull_meV_per_atom": 25, "magnetic_order": "none"}, "notes_on_the_results": {"notes": ["Two bands meet at the valence top.", "The gap of these bands, 0.33 eV, is well under HSE06's with spin–orbit coupling, 0.57, so a light band's mass is probably too light."], "on_the_method": {"known_error": "These bands' gap is far from HSE06's, which our tests don't cover, and a light band's mass can then be off by a factor of two or more."}}, "run_times": {"this_property": ["r²SCAN+rVV10 single point with band energies (8 atoms, 100 k-points, bands at 40 k-points): 17 s on 4 vCPUs (Intel Xeon).", "r²SCAN+rVV10 single point with band energies, 5 runs (8 atoms, 100 k-points): from 14 s (bands at 113 k-points) to 30 s (bands at 320 k-points) on 16 vCPUs, summing to 2.0 min.", "BoltzTraP2, band interpolation and Boltzmann transport (8 atoms, 3 bands, 631 irreducible k-points): 19 s on 4 vCPUs (AMD EPYC).", "Together these used 34 vCPU-minutes."]}}